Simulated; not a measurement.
{"formula": "Na2Cr2SnS6", "space_group": "C2/m", "property": "altermagnetism and spin splitting", "method": {"name": "r²SCAN", "program": "dft", "known_error": "Its classing of a given order agreed with a second analysis for all 137 antiferromagnets in our tests, so it is as sure as the calculated order and structure."}, "notes": ["The values leave out spin–orbit coupling.", "The remaining notes are on the crystal's structure and ground state.", "r²SCAN can choose the wrong magnetic order, or give one to a crystal that really has none."], "caution": "The crystal's structure or ground state is in some doubt; see the notes after the results.", "values": {"is_altermagnet": false, "largest_spin_moment_within_a_sphere_μB": 2.76}, "structure": {"cell": {"a": 6.196, "b": 10.813, "c": 6.983, "beta": 106.71}, "sites": [["Na", "4g", 0, 0.1638, 0], ["Cr", "4h", 0, 0.3328, 0.5], ["Sn", "2c", 0, 0, 0.5], ["S", "4i", 0.2791, 0, 0.296], ["S", "8j", 0.2386, 0.1753, 0.7014]], "relaxed_in": "r²SCAN", "starting_structure": "a calculated one from the Alexandria database"}, "ground_state": {"method": "r²SCAN", "program": "dft", "energy_above_hull_meV_per_atom": 0, "magnetic_order": "antiferromagnetic"}, "notes_on_the_results": {"notes": ["In the calculated order, spins are parallel out to 3.58 Å, and opposed in all of the Cr–Cr pairs at 3.62 Å. The real crystal's pattern can be another.", "It isn't an altermagnet, since a translation takes one spin's atoms to the other's, which makes the two spins' bands the same at every k-point. None of the orders that were searched is one.", "The remaining notes are on the crystal's structure and ground state.", "Without a U, the gap in r²SCAN of a compound with moments on an open d shell can be several times too narrow."]}}